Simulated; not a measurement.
{"material": "amorphous Si₅₀B₄₄P₆ oxide", "nominal_atomic_percent": {"B": 15.66, "O": 64.41, "P": 2.14, "Si": 17.79}, "how_its_cells_were_made": "The learned potential PET-MAD-S 1.6 cooled 6 melts of about 101 atoms (starting temperature 4000 to 4500 K) at 110 to 120 K/ps, with its pressure corrected to DFT's, to 45% of their starting temperature, and then to 300 K in a few ps. VASP, in r²SCAN+rVV10 without spin, then relaxed each glass's atoms and volume at 0 K. Springs kept the hot anions from pairing. So fast a quench leaves more disorder than a real glass has, and the composition may really crystallise or unmix.", "cell": "Number 5 of 6. One cell's values scatter about the glass's.", "atoms_in_the_cell": {"B": 15, "O": 66, "P": 3, "Si": 18}, "structure": {"method": "A learned potential's quench, last relaxed in r²SCAN+rVV10 by our DFT code.", "cubic_cell_side_angstrom": 11.179, "positions_angstrom": {"B": [[6.2, 9.64, 5.58], [3.25, 3.23, 0.24], [10.97, 8.42, 6.27], [10.17, 10.65, 7.38], [1.34, 8.21, 9.75], [6.49, 3.33, 6.51], [2.13, 3.64, 5.79], [6.06, 0.88, 6.45], [10.34, 1.25, 9.06], [4.53, 5.28, 11.11], [3.3, 9.44, 7.19], [4.17, 4.27, 7.06], [10.43, 6.13, 5.42], [5.91, 8.73, 0.73], [8.93, 4.29, 6.39]], "O": [[4.14, 7.13, 3.47], [5.61, 7.43, 8.18], [7.51, 6.02, 10.28], [4.44, 6.52, 10.55], [8.19, 7.83, 8.53], [5.24, 6.69, 5.73], [2.53, 7.32, 0.96], [6.86, 9.67, 0.51], [10.03, 9.76, 1.43], [9.89, 5.94, 9.28], [2.68, 8.48, 9.84], [3.77, 5.53, 7.5], [5.47, 3.92, 7.21], [3.26, 3.43, 6.52], [10.06, 1.32, 3.85], [1.97, 2.7, 0.33], [0.61, 0.63, 10.91], [11.16, 7.4, 1.53], [4.06, 10.07, 8.1], [0.84, 8.62, 5.38], [7.73, 1.0, 0.39], [0.96, 7.21, 8.88], [7.87, 5.63, 1.7], [4.34, 2.44, 0.37], [11.1, 3.6, 3.3], [7.98, 3.59, 0.03], [10.05, 11.14, 8.65], [2.86, 0.41, 0.92], [9.69, 3.63, 7.31], [9.45, 5.19, 5.52], [2.41, 10.22, 6.49], [9.75, 9.89, 4.12], [6.48, 9.78, 8.99], [2.71, 9.67, 3.99], [0.15, 1.93, 8.39], [9.55, 1.92, 9.95], [0.76, 5.65, 10.96], [8.5, 8.08, 2.71], [9.23, 7.89, 10.95], [3.36, 4.55, 11.15], [2.22, 4.18, 4.54], [7.6, 4.08, 6.33], [5.67, 4.77, 0.43], [6.43, 2.08, 5.93], [5.98, 10.98, 5.6], [0.8, 11.08, 4.9], [5.47, 0.4, 1.59], [6.22, 7.59, 1.38], [5.63, 8.9, 4.55], [4.63, 8.94, 0.29], [0.9, 3.28, 6.25], [9.77, 2.32, 1.41], [0.46, 8.86, 10.57], [0.94, 1.4, 2.15], [9.79, 0.25, 6.3], [10.31, 7.24, 6.23], [1.51, 5.35, 2.3], [0.27, 5.96, 4.54], [0.74, 4.55, 8.52], [6.96, 9.0, 6.52], [10.61, 9.36, 7.19], [6.63, 6.71, 3.8], [3.37, 8.11, 6.93], [4.8, 0.3, 10.18], [7.84, 10.73, 2.62], [5.78, 0.83, 7.79]], "P": [[1.77, 9.86, 5.08], [5.29, 7.35, 4.32], [1.53, 1.22, 0.71]], "Si": [[7.36, 7.01, 2.37], [8.78, 2.19, 0.14], [0.31, 5.82, 9.41], [6.99, 11.08, 1.29], [10.75, 2.18, 2.66], [3.57, 7.81, 11.02], [0.96, 4.77, 3.69], [8.72, 6.93, 9.76], [7.27, 4.99, 0.32], [10.36, 0.06, 4.79], [5.27, 10.84, 8.8], [4.39, 0.82, 0.47], [10.53, 8.51, 0.52], [0.07, 3.35, 7.65], [1.21, 6.41, 1.15], [4.47, 6.93, 7.15], [9.02, 9.61, 2.71], [6.82, 8.5, 8.06]]}}, "density": {"method": "The volume that VASP's r²SCAN+rVV10 gave after the learned potential's quench.", "known_error": "It was 4% from the measured density (root mean square) in 45 oxide glasses and dense films.", "g_per_cm3": 2.16}, "thermal_conductivity": {"method": "Calculated by the harmonic theory of Allen and Feldman, in r²SCAN+rVV10 without spin, by our plane-wave PAW DFT code. That relaxed the cell's atoms again at its volume, to 0.003 eV/Å, and found its force constants by perturbation theory, at 500 eV and Γ. They were interpolated to 4×4×4 wavevectors, with the long-ranged forces of the Born charges. A mode's diffusivity sums its couplings to the others by the heat flux, and we gave that sum's delta function a Gaussian's standard deviation of 1.7 meV, which is four spacings of the lower half of the modes. The modes have Bose–Einstein statistics, and the structure is frozen at every temperature. Anharmonicity, the long free paths of sound waves, any electrons' heat and a film's interfaces are left out.", "known_error": "It usually reads low, and it failed its check on films. For about 55 bulk oxide glasses at room temperature, it gave a median 0.8 of the measured value, and 0.65 to 1.1 for eight in ten. About a quarter of those were measured as diffusivities, which we multiplied by our own heat capacities. For 19 oxide and nitride films the median was 0.8 too, but that range was 0.5 to 1.6, and it predicted the changes between one laboratory's films no better than assuming none. In–Zn and In–Ga–Zn oxides read 0.45 to 0.75, and no oxide of Hf or Zr could be checked. Other temperatures are nearly unchecked, and the cold values can be much lower still, as Si₃N₄'s was at 100 K.", "at_300_k_w_per_m_k": 0.755, "along_x_y_and_z_at_300_k_w_per_m_k": [0.791, 0.87, 0.605], "by_temperature_w_per_m_k": {"100 K": 0.374, "150 K": 0.513, "200 K": 0.616, "250 K": 0.694, "300 K": 0.755, "400 K": 0.846, "500 K": 0.909, "600 K": 0.953}}, "dielectric_response": {"method": "Perturbation theory in r²SCAN+rVV10 by our DFT code, on a shifted 2×2×2 mesh, with the ions' part from the harmonic modes at Γ. One soft mode can dominate that part in a cell.", "known_error": "These weren't themselves checked against measurements. In 356 oxide cells both constants were a median 2% above those of a method in VASP, whose static constant erred by about 25% against measured oxides. That one was 1.6 to 1.8 times too high for five of nine films with much La or Zr, and only 0.4 to 0.6 of the four highest measured constants, those of Nb₂O₅, SrTa₂O₆, LaLuO₃ and a bismuth borate.", "electronic_dielectric_constant": 2.18, "static_dielectric_constant": 3.79, "mean_born_charges_e": {"B": 2.29, "O": -1.56, "P": 3.28, "Si": 3.26}}, "run_times": ["r²SCAN+rVV10 relaxation, perturbation theory with a field and Allen–Feldman sums in our DFT code (102 atoms): 447 s on 16 vCPUs (AMD EPYC)."]}